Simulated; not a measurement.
{"formula": "C4H4B2N20", "space_group": "P-1", "property": "orbital make-up of the electronic states", "method": {"name": "r²SCAN+rVV10, with Löwdin's projections of the states", "program": "our DFT code", "known_error": "In our tests on 61 crystals, our DFT code and VASP agreed within 0.05 eV on a centre and 1 point on a share nine times in ten, but another choice of orbitals often changes a share by 10 to 60% of itself, and typically moves a centre by 0.1 eV, or by 0.3 for an early metal's d and 0.7 for a metal's p."}, "notes": ["Our DFT code projects the states on free atoms' orbitals, made orthogonal by Löwdin's method, and our own script averages over energy, so counts and shares are approximate.", "A shell's centre is the mean energy of the middle 80% of its filled states, over all its element's atoms, and its marks are the means around their 10% and 90% points. Its count includes its share of the bonds, so a formally empty shell has one too.", "What a shell has below the lowest energy that is counted, as in the 2s bands of N, O and F, is left out, so its count can be short.", "Energies are from the valence-band top, and states are counted down to −12 eV. A shell may have gaps between its marks, so its centre is a mean and needn't be a level. Weight in a distant band can pull a mark far out, and the centre too.", "The shares of the highest filled and the lowest empty state are means over any states that are degenerate with them. Those within 0.3 eV can differ, since a flatter band nearby can outweigh that state.", "The rest of the states lies in shells that aren't named, such as most elements' outer s, or in no orbital, as between the atoms.", "The remaining notes are on the crystal's structure and ground state.", "In a crystal of molecules, the gap in r²SCAN+rVV10 was typically 35 to 45% narrower than by G₀W₀ in our tests."], "structure": {"cell": {"a": 6.69, "b": 7.056, "c": 8.08, "alpha": 65.34, "beta": 84.32, "gamma": 85.09}, "sites": [["C", "2i", 0.008, 0.4553, 0.1778], ["C", "2i", 0.1463, 0.417, 0.9193], ["H", "2i", 0.0165, 0.419, 0.3208], ["H", "2i", 0.2643, 0.3485, 0.8574], ["B", "2i", 0.3274, 0.2187, 0.2202], ["N", "2i", 0.1249, 0.7374, 0.3666], ["N", "2i", 0.1522, 0.3739, 0.0965], ["N", "2i", 0.1712, 0.8898, 0.3641], ["N", "2i", 0.1911, 0.8963, 0.9055], ["N", "2i", 0.2171, 0.045, 0.3774], ["N", "2i", 0.3611, 0.8711, 0.9027], ["N", "2i", 0.3871, 0.2986, 0.5986], ["N", "2i", 0.4058, 0.3166, 0.4518], ["N", "2i", 0.4368, 0.3453, 0.2926], ["N", "2i", 0.4582, 0.1509, 0.0902]], "relaxed_in": "r²SCAN+rVV10", "starting_structure": "a measured one from the Crystallography Open Database"}, "values": {"filled_shells": {"C 2p": {"electrons_per_atom": 2.5, "centre_eV": -5.65, "lower_mark_eV": -9.3, "upper_mark_eV": -2.0}, "H 1s": {"electrons_per_atom": 0.6, "centre_eV": -6.4, "lower_mark_eV": -9.4, "upper_mark_eV": -4.2}, "B 2p": {"electrons_per_atom": 1.6, "centre_eV": -7.59, "lower_mark_eV": -9.2, "upper_mark_eV": -2.6}, "N 2p": {"electrons_per_atom": 3.2, "centre_eV": -4.57, "lower_mark_eV": -8.3, "upper_mark_eV": -0.3}}, "shares_within_0.3_eV_of_the_valence_band_top_percent": {"N 2p": 97, "C 2p": 1, "the rest": 2}, "shares_within_0.3_eV_of_the_conduction_band_bottom_percent": {"N 2p": 52, "C 2p": 44, "B 2p": 1, "the rest": 3}, "shares_of_the_highest_filled_state_percent": {"N 2p": 98, "the rest": 1}, "shares_of_the_lowest_empty_state_percent": {"N 2p": 51, "C 2p": 44, "B 2p": 1, "the rest": 4}}, "ground_state": {"method": "r²SCAN+rVV10", "program": "our DFT code", "energy_above_hull_meV_per_atom": 525, "magnetic_order": "none"}, "notes_on_the_results": {"notes": ["The remaining notes are on the crystal's structure and ground state.", "Its volume ends 5% smaller than in the measured structure from which it began. The calculation leaves out thermal and zero-point expansion."]}, "run_times": {"this_property": ["Our DFT code, r²SCAN+rVV10 single point with density of states (30 atoms, 4×4×4 k-mesh, 648-point k-mesh for the density of states): 69 s on 16 vCPUs (AMD EPYC)."]}}